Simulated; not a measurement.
{"formula": "In5Ga2Sn", "space_group": "P-1", "property": "plasma frequency and Fermi velocity", "method": {"name": "r²SCAN", "program": "The DFT code and BoltzTraP2 26.3.1", "known_error": "In our tests on 28 metals, its plasma frequencies missed the measured ones by 13% in the median and were mostly too high, most of all in the magnets Fe and FeSn, at 1.7 and 2.6 times the measured."}, "notes": ["BoltzTraP2 interpolated the bands from 12762 irreducible k-points. The sums over the Fermi surface are at 300 K, without spin–orbit coupling. The plasma frequency is Drude's, unscreened. All electrons are taken to have one mean free path λ, which isn't calculated. Correlations that make electrons heavier are left out.", "The remaining notes are on the crystal's structure and ground state.", "r²SCAN puts grey tin, the reference for Sn, about 0.1 eV per atom too far below white tin, the metal (against the real difference in Mehl et al., arXiv:2010.07168). So a metal's formation energy can be about 0.1 eV too high for each Sn atom, as our fit to measured intermetallics also finds, with a wide scatter. That changes its energy above the hull only where elemental Sn is a competing phase."], "values": {"plasma_frequency_eV": 7.62, "rms_fermi_velocity_1e5_m_per_s": 11.7, "resistivity_times_mean_free_path_1e-16_ohm_m2": 10.4, "lowest_plasma_frequency_eV": 7.04, "highest_plasma_frequency_eV": 7.97, "resistivity_times_mean_free_path_along_best_axis_1e-16_ohm_m2": 9.57, "resistivity_times_mean_free_path_along_worst_axis_1e-16_ohm_m2": 11.9}, "structure": {"cell": {"a": 4.193, "b": 6.403, "c": 7.831, "alpha": 97.32, "beta": 92.98, "gamma": 106.07}, "sites": [["In", "1a", 0, 0, 0], ["In", "2i", 0.5289, 0.1202, 0.7265], ["In", "2i", 0.545, 0.3952, 0.281], ["Ga", "2i", -0.0268, 0.7856, 0.5184], ["Sn", "1c", 0, 0.5, 0]], "relaxed_in": "r²SCAN", "starting_structure": "a calculated one from the Alexandria database"}, "ground_state": {"method": "r²SCAN", "program": "dft", "energy_above_hull_meV_per_atom": 74, "magnetic_order": "none"}, "notes_on_the_results": {"notes": ["The plasma frequency is 7.97 eV at 12° from [111], 7.83 at 17° from [1−10] and 7.04 at 4° from [11−1], with a root mean square of 7.62. On their own k-mesh, these sums have 0.41 states per eV and atom at the Fermi level.", "The resistivity times λ is 9.57 × 10⁻¹⁶ Ω m² at 14° from [111], 10.0 at 21° from [1−10] and 11.9 at 4° from [11−1], with a harmonic mean of 10.4."]}, "run_times": {"this_property": ["r²SCAN single point with band energies, 15 runs (8 atoms, 240 k-points): from 14 s (bands at 320 k-points) to 52 s (bands at 2,127 k-points) on 16 vCPUs (AMD EPYC), summing to 8.2 min.", "BoltzTraP2, band interpolation and Boltzmann transport, 3 runs (8 atoms, 8 bands): from 17 s (193 irreducible k-points) to 21 s (1,544 irreducible k-points) on 4 vCPUs (Intel Xeon), summing to 56 s.", "BoltzTraP2, band interpolation and Boltzmann transport, 2 runs (8 atoms, 8 bands): 42 s (4,217 irreducible k-points) and 9.3 min (12,762 irreducible k-points) on 32 vCPUs (AMD EPYC).", "Together these used 7.6 vCPU-hours."]}}